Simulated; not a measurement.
{"formula": "LaY3Mn4Si4", "space_group": "P4mm", "property": "Bader charges", "method": {"name": "r²SCAN, with Bader's analysis of the density", "program": "our DFT code", "known_error": "In our tests on over 100 crystals, our DFT code's and VASP's mean charges of an element differed by 0.01 e in the median, and by about 0.3 e at most, in perchlorates, where our DFT code's match a calculation with all the electrons."}, "notes": ["Sites are numbered by element in the order of the structure's list, and are given only where an element's atoms differ by 0.05 e or more.", "A Bader charge is not an oxidation state: in a salt it's usually smaller, and in an alloy it also counts how the atoms share the space.", "Our own script averages the atoms' charges, and gives any maximum of the density on a bond between two like atoms of a non-metal or metalloid to those atoms.", "Electrons between the atoms, as in an electride, count as an atom's unless the density has a maximum there.", "The remaining notes are on the crystal's structure and ground state.", "r²SCAN can give a metal moments that are too large, or that the real one lacks, and can choose the wrong order.", "r²SCAN's large moments on Mn made several metals' volumes over 5% too large in our tests."], "structure": {"cell": {"a": 4.068, "c": 14.543}, "sites": [["La", "1a", 0, 0, 0], ["Y", "1a", 0, 0, 0.5024], ["Y", "1b", 0.5, 0.5, 0.1668], ["Y", "1b", 0.5, 0.5, 0.6537], ["Mn", "2c", 0.5, 0, 0.334], ["Mn", "2c", 0.5, 0, 0.822], ["Si", "1a", 0, 0, 0.2278], ["Si", "1a", 0, 0, 0.7149], ["Si", "1b", 0.5, 0.5, 0.4417], ["Si", "1b", 0.5, 0.5, 0.9258]], "relaxed_in": "r²SCAN", "starting_structure": "a calculated one from the Materials Project"}, "values": {"mean_charges_e": {"La": 1.17, "Y": 1.5, "Mn": 0.31, "Si": -1.73}, "charges_of_unlike_sites_e": {"Si1": -1.78, "Si2": -1.81, "Si3": -1.82, "Si4": -1.52}, "mean_basin_volumes_Å3": {"La": 24.7, "Y": 17.6, "Mn": 14.1, "Si": 26.7}}, "ground_state": {"method": "r²SCAN", "program": "our DFT code", "energy_above_hull_meV_per_atom": 12, "magnetic_order": "antiferromagnetic"}, "run_times": {"this_property": ["Our DFT code, r²SCAN single point with Bader charges (24 atoms, 196 k-points, spin-polarised): 98 s on 16 vCPUs (AMD EPYC)."]}}